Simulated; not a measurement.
{"series": "A molecule breaks one of a surface atom's bonds (the proton's relay: none; the surface: α-cristobalite SiO₂(101) with 4.9 single silanols per nm²; the site: 1; the bond: to *NH (a back bond); the atom's end groups: (CH₃)₃; the atom's bonds to the solid: 1; the added atom: Si through NH)", "what_changes": "the etchant", "about": "These values are gathered from the members' own records, and the series may have further members that aren't given here. A pair of members is compared in the methods that have both. The methods disagree on it if two put it in opposite orders, each by more than any stated margin, and it's otherwise too close to tell if one is within that margin. Signs are counted likewise. A percentage is null where the mean size is within the margin. Agreement between methods doesn't show that they're right.", "quantities": [{"quantity": "the barrier from the lowest earlier minimum on the surface to the saddle, in eV", "methods_and_checks": ["Plane-wave PAW DFT on slabs in VASP 6.6.1, with no zero-point terms. A learned potential proposed the structures, r²SCAN+rVV10 converged them, and any other method is a single point on those. Where 17 saddles from the same search were set against experiments, mostly for small molecules on silicon and metals, r²SCAN+rVV10's energy from the gas was off by 0.38 eV on average (70% of their mean size), and too low in 16. Against seven measured activation energies of eliminations from silanes, halodisilanes and germanes in the gas, r²SCAN+rVV10 with zero-point terms was off by 0.18 eV on average (8%), and missed our mark on the changes between like reactions (0.28 eV off, or about 100% of their mean size). On those molecules ωB97M-V (7%) and CCSD(T) (5%) met our marks. The highest step of one atom's removal didn't predict the measured activation energies of eight whole etches of Si and SiO₂, and missed our mark. Three of those, all by halogens or their atoms, had a stage for which no path to a stable product was found, and the other five were off by 0.8 eV on average (about 80%). These checks, and any counts of repeated searches, are from calculations in our DFT code, another code. The quickest 26 of 28 steps that were searched afresh in both codes had the same sort of outcome, though in one a search found only a part of the path. Their r²SCAN+rVV10 barriers and other energies differed by a mean 0.018 eV (under 2%), and by at most 0.05 eV but for two reaction energies (0.13 and 0.28 eV), whose searches probably found different products. The other 2 weren't compared. RPBE has no dispersion term, so can put a state that dispersion binds, as it does a large adsorbed molecule, far too high. The methods' agreement is therefore also counted without it. A value “on a cluster” is a hybrid's on the slab, corrected to the named method on a cluster that is cut from it, and so isn't independent of that hybrid's."], "members": [{"member": "HCl", "note": "Its own record lists a doubt. Its path starts with one bond already parted, for which no saddle was located. In its adsorbed state a proton is shared or has passed to a base.", "r²SCAN+rVV10": 1.09, "CCSD(T) on a cluster": 1.08, "HSE06-D3(BJ)": 1.14, "rev-vdW-DF2": 1.05, "RPBE": 0.99, "ωB97M-V on a cluster": 1.06}, {"member": "HF", "note": "Its own record lists a doubt. Its path starts with one bond already parted, for which no saddle was located. In its adsorbed state a proton is shared or has passed to a base.", "r²SCAN+rVV10": 0.55, "CCSD(T) on a cluster": 0.51, "HSE06-D3(BJ)": 0.64, "rev-vdW-DF2": 0.62, "RPBE": 0.62, "ωB97M-V on a cluster": 0.48}, {"member": "H₂O", "note": "Its own record lists a doubt.", "r²SCAN+rVV10": 1.22, "CCSD(T) on a cluster": 1.26, "HSE06-D3(BJ)": 1.3, "rev-vdW-DF2": 1.17, "RPBE": 1.3, "ωB97M-V on a cluster": 1.22}], "agreement": {"margin": 0.03, "all methods but CCSD(T) on a cluster and RPBE and ωB97M-V on a cluster": {"on_each_member's_sign": {"agree": 3, "disagree": 0}, "on_each_pair's_order": {"agree": 3, "disagree": 0}}, "all methods": {"on_each_member's_sign": {"agree": 3, "disagree": 0}, "on_each_pair's_order": {"agree": 3, "disagree": 0}}, "HSE06-D3(BJ) against r²SCAN+rVV10": {"on_each_member's_sign": {"agree": 3, "disagree": 0}, "on_each_pair's_order": {"agree": 3, "disagree": 0}, "mean_difference": 0.0733, "mean_absolute_difference_as_percent_of_the_mean_size": 7.7, "mean_absolute_difference_in_changes_between_members_as_percent_of_their_mean_size": 6.0}, "rev-vdW-DF2 against r²SCAN+rVV10": {"on_each_member's_sign": {"agree": 3, "disagree": 0}, "on_each_pair's_order": {"agree": 3, "disagree": 0}, "mean_difference": -0.00667, "mean_absolute_difference_as_percent_of_the_mean_size": 5.6, "mean_absolute_difference_in_changes_between_members_as_percent_of_their_mean_size": 17.9}, "CCSD(T) on a cluster against r²SCAN+rVV10": {"on_each_member's_sign": {"agree": 3, "disagree": 0}, "on_each_pair's_order": {"agree": 3, "disagree": 0}, "mean_difference": -0.00333, "mean_absolute_difference_as_percent_of_the_mean_size": 3.1, "mean_absolute_difference_in_changes_between_members_as_percent_of_their_mean_size": 11.9}, "RPBE against r²SCAN+rVV10": {"on_each_member's_sign": {"agree": 3, "disagree": 0}, "on_each_pair's_order": {"agree": 3, "disagree": 0}, "mean_difference": 0.0167, "mean_absolute_difference_as_percent_of_the_mean_size": 8.7, "mean_absolute_difference_in_changes_between_members_as_percent_of_their_mean_size": 26.9}, "ωB97M-V on a cluster against r²SCAN+rVV10": {"on_each_member's_sign": {"agree": 3, "disagree": 0}, "on_each_pair's_order": {"agree": 3, "disagree": 0}, "mean_difference": -0.0333, "mean_absolute_difference_as_percent_of_the_mean_size": 3.5, "mean_absolute_difference_in_changes_between_members_as_percent_of_their_mean_size": 10.4}}}, {"quantity": "the largest rise on the whole way from the reactants to the products, any desorption included, in eV", "methods_and_checks": ["Plane-wave PAW DFT on slabs in VASP 6.6.1, with no zero-point terms. A learned potential proposed the structures, r²SCAN+rVV10 converged them, and any other method is a single point on those. Where 17 saddles from the same search were set against experiments, mostly for small molecules on silicon and metals, r²SCAN+rVV10's energy from the gas was off by 0.38 eV on average (70% of their mean size), and too low in 16. Against seven measured activation energies of eliminations from silanes, halodisilanes and germanes in the gas, r²SCAN+rVV10 with zero-point terms was off by 0.18 eV on average (8%), and missed our mark on the changes between like reactions (0.28 eV off, or about 100% of their mean size). On those molecules ωB97M-V (7%) and CCSD(T) (5%) met our marks. The highest step of one atom's removal didn't predict the measured activation energies of eight whole etches of Si and SiO₂, and missed our mark. Three of those, all by halogens or their atoms, had a stage for which no path to a stable product was found, and the other five were off by 0.8 eV on average (about 80%). These checks, and any counts of repeated searches, are from calculations in our DFT code, another code. The quickest 26 of 28 steps that were searched afresh in both codes had the same sort of outcome, though in one a search found only a part of the path. Their r²SCAN+rVV10 barriers and other energies differed by a mean 0.018 eV (under 2%), and by at most 0.05 eV but for two reaction energies (0.13 and 0.28 eV), whose searches probably found different products. The other 2 weren't compared. RPBE has no dispersion term, so can put a state that dispersion binds, as it does a large adsorbed molecule, far too high. The methods' agreement is therefore also counted without it. A value “on a cluster” is a hybrid's on the slab, corrected to the named method on a cluster that is cut from it, and so isn't independent of that hybrid's."], "members": [{"member": "HCl", "note": "Its own record lists a doubt. Its path starts with one bond already parted, for which no saddle was located. In its adsorbed state a proton is shared or has passed to a base.", "r²SCAN+rVV10": 1.09, "CCSD(T) on a cluster": 1.08, "HSE06-D3(BJ)": 1.14, "rev-vdW-DF2": 1.05, "RPBE": 0.99, "ωB97M-V on a cluster": 1.06}, {"member": "HF", "note": "Its own record lists a doubt. Its path starts with one bond already parted, for which no saddle was located. In its adsorbed state a proton is shared or has passed to a base.", "r²SCAN+rVV10": 0.55, "CCSD(T) on a cluster": 0.53, "HSE06-D3(BJ)": 0.64, "rev-vdW-DF2": 0.62, "RPBE": 0.62, "ωB97M-V on a cluster": 0.55}, {"member": "H₂O", "note": "Its own record lists a doubt.", "r²SCAN+rVV10": 1.22, "CCSD(T) on a cluster": 1.26, "HSE06-D3(BJ)": 1.3, "rev-vdW-DF2": 1.17, "RPBE": 1.3, "ωB97M-V on a cluster": 1.22}], "agreement": {"margin": 0.03, "all methods but CCSD(T) on a cluster and RPBE and ωB97M-V on a cluster": {"on_each_member's_sign": {"agree": 3, "disagree": 0}, "on_each_pair's_order": {"agree": 3, "disagree": 0}}, "all methods": {"on_each_member's_sign": {"agree": 3, "disagree": 0}, "on_each_pair's_order": {"agree": 3, "disagree": 0}}, "HSE06-D3(BJ) against r²SCAN+rVV10": {"on_each_member's_sign": {"agree": 3, "disagree": 0}, "on_each_pair's_order": {"agree": 3, "disagree": 0}, "mean_difference": 0.0733, "mean_absolute_difference_as_percent_of_the_mean_size": 7.7, "mean_absolute_difference_in_changes_between_members_as_percent_of_their_mean_size": 6.0}, "rev-vdW-DF2 against r²SCAN+rVV10": {"on_each_member's_sign": {"agree": 3, "disagree": 0}, "on_each_pair's_order": {"agree": 3, "disagree": 0}, "mean_difference": -0.00667, "mean_absolute_difference_as_percent_of_the_mean_size": 5.6, "mean_absolute_difference_in_changes_between_members_as_percent_of_their_mean_size": 17.9}, "CCSD(T) on a cluster against r²SCAN+rVV10": {"on_each_member's_sign": {"agree": 3, "disagree": 0}, "on_each_pair's_order": {"agree": 3, "disagree": 0}, "mean_difference": 0.00333, "mean_absolute_difference_as_percent_of_the_mean_size": 2.4, "mean_absolute_difference_in_changes_between_members_as_percent_of_their_mean_size": 9.0}, "RPBE against r²SCAN+rVV10": {"on_each_member's_sign": {"agree": 3, "disagree": 0}, "on_each_pair's_order": {"agree": 3, "disagree": 0}, "mean_difference": 0.0167, "mean_absolute_difference_as_percent_of_the_mean_size": 8.7, "mean_absolute_difference_in_changes_between_members_as_percent_of_their_mean_size": 26.9}, "ωB97M-V on a cluster against r²SCAN+rVV10": {"on_each_member's_sign": {"agree": 3, "disagree": 0}, "on_each_pair's_order": {"agree": 3, "disagree": 0}, "mean_difference": -0.01, "mean_absolute_difference_as_percent_of_the_mean_size": 1.0, "mean_absolute_difference_in_changes_between_members_as_percent_of_their_mean_size": 4.5}}}, {"quantity": "the saddle's energy from the gas, in eV", "methods_and_checks": ["Plane-wave PAW DFT on slabs in VASP 6.6.1, with no zero-point terms. A learned potential proposed the structures, r²SCAN+rVV10 converged them, and any other method is a single point on those. Where 17 saddles from the same search were set against experiments, mostly for small molecules on silicon and metals, r²SCAN+rVV10's energy from the gas was off by 0.38 eV on average (70% of their mean size), and too low in 16. Against seven measured activation energies of eliminations from silanes, halodisilanes and germanes in the gas, r²SCAN+rVV10 with zero-point terms was off by 0.18 eV on average (8%), and missed our mark on the changes between like reactions (0.28 eV off, or about 100% of their mean size). On those molecules ωB97M-V (7%) and CCSD(T) (5%) met our marks. The highest step of one atom's removal didn't predict the measured activation energies of eight whole etches of Si and SiO₂, and missed our mark. Three of those, all by halogens or their atoms, had a stage for which no path to a stable product was found, and the other five were off by 0.8 eV on average (about 80%). These checks, and any counts of repeated searches, are from calculations in our DFT code, another code. The quickest 26 of 28 steps that were searched afresh in both codes had the same sort of outcome, though in one a search found only a part of the path. Their r²SCAN+rVV10 barriers and other energies differed by a mean 0.018 eV (under 2%), and by at most 0.05 eV but for two reaction energies (0.13 and 0.28 eV), whose searches probably found different products. The other 2 weren't compared. RPBE has no dispersion term, so can put a state that dispersion binds, as it does a large adsorbed molecule, far too high. The methods' agreement is therefore also counted without it. A value “on a cluster” is a hybrid's on the slab, corrected to the named method on a cluster that is cut from it, and so isn't independent of that hybrid's."], "members": [{"member": "HCl", "note": "Its own record lists a doubt. Its path starts with one bond already parted, for which no saddle was located. In its adsorbed state a proton is shared or has passed to a base.", "r²SCAN+rVV10": 0.15, "CCSD(T) on a cluster": 0.32, "HSE06-D3(BJ)": 0.2, "rev-vdW-DF2": 0.17, "RPBE": 0.68, "ωB97M-V on a cluster": 0.22}, {"member": "HF", "note": "Its own record lists a doubt. Its path starts with one bond already parted, for which no saddle was located. In its adsorbed state a proton is shared or has passed to a base.", "r²SCAN+rVV10": -0.32, "CCSD(T) on a cluster": -0.12, "HSE06-D3(BJ)": -0.14, "rev-vdW-DF2": -0.22, "RPBE": 0.21, "ωB97M-V on a cluster": -0.22}, {"member": "H₂O", "note": "Its own record lists a doubt.", "r²SCAN+rVV10": 0.48, "CCSD(T) on a cluster": 0.61, "HSE06-D3(BJ)": 0.61, "rev-vdW-DF2": 0.51, "RPBE": 1.08, "ωB97M-V on a cluster": 0.56}], "agreement": {"margin": 0.03, "all methods but CCSD(T) on a cluster and RPBE and ωB97M-V on a cluster": {"on_each_member's_sign": {"agree": 3, "disagree": 0}, "on_each_pair's_order": {"agree": 3, "disagree": 0}}, "all methods": {"on_each_member's_sign": {"agree": 2, "disagree": 1}, "on_each_pair's_order": {"agree": 3, "disagree": 0}}, "HSE06-D3(BJ) against r²SCAN+rVV10": {"on_each_member's_sign": {"agree": 3, "disagree": 0}, "on_each_pair's_order": {"agree": 3, "disagree": 0}, "mean_difference": 0.12, "mean_absolute_difference_as_percent_of_the_mean_size": 37.9, "mean_absolute_difference_in_changes_between_members_as_percent_of_their_mean_size": 16.2}, "rev-vdW-DF2 against r²SCAN+rVV10": {"on_each_member's_sign": {"agree": 3, "disagree": 0}, "on_each_pair's_order": {"agree": 3, "disagree": 0}, "mean_difference": 0.05, "mean_absolute_difference_as_percent_of_the_mean_size": 15.8, "mean_absolute_difference_in_changes_between_members_as_percent_of_their_mean_size": 10.0}, "CCSD(T) on a cluster against r²SCAN+rVV10": {"on_each_member's_sign": {"agree": 3, "disagree": 0}, "on_each_pair's_order": {"agree": 3, "disagree": 0}, "mean_difference": 0.167, "mean_absolute_difference_as_percent_of_the_mean_size": 52.6, "mean_absolute_difference_in_changes_between_members_as_percent_of_their_mean_size": 8.8}, "RPBE against r²SCAN+rVV10": {"on_each_member's_sign": {"agree": 2, "disagree": 1}, "on_each_pair's_order": {"agree": 3, "disagree": 0}, "mean_difference": 0.553, "mean_absolute_difference_as_percent_of_the_mean_size": 174.7, "mean_absolute_difference_in_changes_between_members_as_percent_of_their_mean_size": 8.8}, "ωB97M-V on a cluster against r²SCAN+rVV10": {"on_each_member's_sign": {"agree": 3, "disagree": 0}, "on_each_pair's_order": {"agree": 3, "disagree": 0}, "mean_difference": 0.0833, "mean_absolute_difference_as_percent_of_the_mean_size": 26.3, "mean_absolute_difference_in_changes_between_members_as_percent_of_their_mean_size": 3.8}}}, {"quantity": "the adsorption energy, in eV", "methods_and_checks": ["Plane-wave PAW DFT on slabs in VASP 6.6.1, with no zero-point terms. A learned potential proposed the structures, r²SCAN+rVV10 converged them, and any other method is a single point on those. Where 17 saddles from the same search were set against experiments, mostly for small molecules on silicon and metals, r²SCAN+rVV10's energy from the gas was off by 0.38 eV on average (70% of their mean size), and too low in 16. Against seven measured activation energies of eliminations from silanes, halodisilanes and germanes in the gas, r²SCAN+rVV10 with zero-point terms was off by 0.18 eV on average (8%), and missed our mark on the changes between like reactions (0.28 eV off, or about 100% of their mean size). On those molecules ωB97M-V (7%) and CCSD(T) (5%) met our marks. The highest step of one atom's removal didn't predict the measured activation energies of eight whole etches of Si and SiO₂, and missed our mark. Three of those, all by halogens or their atoms, had a stage for which no path to a stable product was found, and the other five were off by 0.8 eV on average (about 80%). These checks, and any counts of repeated searches, are from calculations in our DFT code, another code. The quickest 26 of 28 steps that were searched afresh in both codes had the same sort of outcome, though in one a search found only a part of the path. Their r²SCAN+rVV10 barriers and other energies differed by a mean 0.018 eV (under 2%), and by at most 0.05 eV but for two reaction energies (0.13 and 0.28 eV), whose searches probably found different products. The other 2 weren't compared. RPBE has no dispersion term, so can put a state that dispersion binds, as it does a large adsorbed molecule, far too high. The methods' agreement is therefore also counted without it. A value “on a cluster” is a hybrid's on the slab, corrected to the named method on a cluster that is cut from it, and so isn't independent of that hybrid's."], "members": [{"member": "HCl", "note": "Its own record lists a doubt. Its path starts with one bond already parted, for which no saddle was located. In its adsorbed state a proton is shared or has passed to a base.", "r²SCAN+rVV10": -0.94, "CCSD(T) on a cluster": -0.76, "HSE06-D3(BJ)": -0.94, "rev-vdW-DF2": -0.87, "RPBE": -0.31, "ωB97M-V on a cluster": -0.85}, {"member": "HF", "note": "Its own record lists a doubt. Its path starts with one bond already parted, for which no saddle was located. In its adsorbed state a proton is shared or has passed to a base.", "r²SCAN+rVV10": -0.87, "CCSD(T) on a cluster": -0.6, "HSE06-D3(BJ)": -0.76, "rev-vdW-DF2": -0.83, "RPBE": -0.41, "ωB97M-V on a cluster": -0.69}, {"member": "H₂O", "note": "Its own record lists a doubt.", "r²SCAN+rVV10": -0.74, "CCSD(T) on a cluster": -0.64, "HSE06-D3(BJ)": -0.69, "rev-vdW-DF2": -0.66, "RPBE": -0.22, "ωB97M-V on a cluster": -0.66}], "agreement": {"margin": 0.03, "all methods but CCSD(T) on a cluster and RPBE and ωB97M-V on a cluster": {"on_each_member's_sign": {"agree": 3, "disagree": 0}, "on_each_pair's_order": {"agree": 3, "disagree": 0}}, "all methods": {"on_each_member's_sign": {"agree": 3, "disagree": 0}, "on_each_pair's_order": {"agree": 1, "disagree": 2}}, "HSE06-D3(BJ) against r²SCAN+rVV10": {"on_each_member's_sign": {"agree": 3, "disagree": 0}, "on_each_pair's_order": {"agree": 3, "disagree": 0}, "mean_difference": 0.0533, "mean_absolute_difference_as_percent_of_the_mean_size": 6.3, "mean_absolute_difference_in_changes_between_members_as_percent_of_their_mean_size": 55.0}, "rev-vdW-DF2 against r²SCAN+rVV10": {"on_each_member's_sign": {"agree": 3, "disagree": 0}, "on_each_pair's_order": {"agree": 3, "disagree": 0}, "mean_difference": 0.0633, "mean_absolute_difference_as_percent_of_the_mean_size": 7.5, "mean_absolute_difference_in_changes_between_members_as_percent_of_their_mean_size": 20.0}, "CCSD(T) on a cluster against r²SCAN+rVV10": {"on_each_member's_sign": {"agree": 3, "disagree": 0}, "on_each_pair's_order": {"agree": 2, "disagree": 1}, "mean_difference": 0.183, "mean_absolute_difference_as_percent_of_the_mean_size": 21.6, "mean_absolute_difference_in_changes_between_members_as_percent_of_their_mean_size": 85.0}, "RPBE against r²SCAN+rVV10": {"on_each_member's_sign": {"agree": 3, "disagree": 0}, "on_each_pair's_order": {"agree": 2, "disagree": 1}, "mean_difference": 0.537, "mean_absolute_difference_as_percent_of_the_mean_size": 63.1, "mean_absolute_difference_in_changes_between_members_as_percent_of_their_mean_size": 85.0}, "ωB97M-V on a cluster against r²SCAN+rVV10": {"on_each_member's_sign": {"agree": 3, "disagree": 0}, "on_each_pair's_order": {"agree": 2, "disagree": 0, "too_close_to_tell": 1}, "mean_difference": 0.117, "mean_absolute_difference_as_percent_of_the_mean_size": 13.7, "mean_absolute_difference_in_changes_between_members_as_percent_of_their_mean_size": 50.0}}}, {"quantity": "the reaction energy, in eV", "methods_and_checks": ["Plane-wave PAW DFT on slabs in VASP 6.6.1, with no zero-point terms. A learned potential proposed the structures, r²SCAN+rVV10 converged them, and any other method is a single point on those. Where 17 saddles from the same search were set against experiments, mostly for small molecules on silicon and metals, r²SCAN+rVV10's energy from the gas was off by 0.38 eV on average (70% of their mean size), and too low in 16. Against seven measured activation energies of eliminations from silanes, halodisilanes and germanes in the gas, r²SCAN+rVV10 with zero-point terms was off by 0.18 eV on average (8%), and missed our mark on the changes between like reactions (0.28 eV off, or about 100% of their mean size). On those molecules ωB97M-V (7%) and CCSD(T) (5%) met our marks. The highest step of one atom's removal didn't predict the measured activation energies of eight whole etches of Si and SiO₂, and missed our mark. Three of those, all by halogens or their atoms, had a stage for which no path to a stable product was found, and the other five were off by 0.8 eV on average (about 80%). These checks, and any counts of repeated searches, are from calculations in our DFT code, another code. The quickest 26 of 28 steps that were searched afresh in both codes had the same sort of outcome, though in one a search found only a part of the path. Their r²SCAN+rVV10 barriers and other energies differed by a mean 0.018 eV (under 2%), and by at most 0.05 eV but for two reaction energies (0.13 and 0.28 eV), whose searches probably found different products. The other 2 weren't compared. RPBE has no dispersion term, so can put a state that dispersion binds, as it does a large adsorbed molecule, far too high. The methods' agreement is therefore also counted without it. A value “on a cluster” is a hybrid's on the slab, corrected to the named method on a cluster that is cut from it, and so isn't independent of that hybrid's."], "members": [{"member": "HCl", "note": "Its own record lists a doubt. In its adsorbed state a proton is shared or has passed to a base.", "r²SCAN+rVV10": -0.33, "CCSD(T) on a cluster": -0.17, "HSE06-D3(BJ)": -0.24, "rev-vdW-DF2": -0.31, "RPBE": -0.7, "ωB97M-V on a cluster": -0.22}, {"member": "HF", "note": "Its own record lists a doubt. In its adsorbed state a proton is shared or has passed to a base.", "r²SCAN+rVV10": -0.73, "CCSD(T) on a cluster": -0.58, "HSE06-D3(BJ)": -0.55, "rev-vdW-DF2": -0.65, "RPBE": -1.06, "ωB97M-V on a cluster": -0.61}, {"member": "H₂O", "note": "Its own record lists a doubt. It's to the lowest product found. The path's own is +0.07 eV in r²SCAN+rVV10.", "r²SCAN+rVV10": -0.17, "HSE06-D3(BJ)": -0.02, "rev-vdW-DF2": -0.12, "RPBE": -0.49}], "agreement": {"margin": 0.03, "all methods but CCSD(T) on a cluster and RPBE and ωB97M-V on a cluster": {"on_each_member's_sign": {"agree": 2, "disagree": 0, "too_close_to_tell": 1}, "on_each_pair's_order": {"agree": 3, "disagree": 0}}, "all methods": {"on_each_member's_sign": {"agree": 2, "disagree": 0, "too_close_to_tell": 1}, "on_each_pair's_order": {"agree": 3, "disagree": 0}}, "HSE06-D3(BJ) against r²SCAN+rVV10": {"on_each_member's_sign": {"agree": 2, "disagree": 0, "too_close_to_tell": 1}, "on_each_pair's_order": {"agree": 3, "disagree": 0}, "mean_difference": 0.14, "mean_absolute_difference_as_percent_of_the_mean_size": 34.1, "mean_absolute_difference_in_changes_between_members_as_percent_of_their_mean_size": 16.1}, "rev-vdW-DF2 against r²SCAN+rVV10": {"on_each_member's_sign": {"agree": 3, "disagree": 0}, "on_each_pair's_order": {"agree": 3, "disagree": 0}, "mean_difference": 0.05, "mean_absolute_difference_as_percent_of_the_mean_size": 12.2, "mean_absolute_difference_in_changes_between_members_as_percent_of_their_mean_size": 10.7}, "RPBE against r²SCAN+rVV10": {"on_each_member's_sign": {"agree": 3, "disagree": 0}, "on_each_pair's_order": {"agree": 3, "disagree": 0}, "mean_difference": -0.34, "mean_absolute_difference_as_percent_of_the_mean_size": 82.9, "mean_absolute_difference_in_changes_between_members_as_percent_of_their_mean_size": 8.9}, "CCSD(T) on a cluster against r²SCAN+rVV10": {"on_each_member's_sign": {"agree": 2, "disagree": 0}, "on_each_pair's_order": {"agree": 1, "disagree": 0}, "mean_difference": 0.155, "mean_absolute_difference_as_percent_of_the_mean_size": 29.2, "mean_absolute_difference_in_changes_between_members_as_percent_of_their_mean_size": 2.5}, "ωB97M-V on a cluster against r²SCAN+rVV10": {"on_each_member's_sign": {"agree": 2, "disagree": 0}, "on_each_pair's_order": {"agree": 1, "disagree": 0}, "mean_difference": 0.115, "mean_absolute_difference_as_percent_of_the_mean_size": 21.7, "mean_absolute_difference_in_changes_between_members_as_percent_of_their_mean_size": 2.5}}}]}